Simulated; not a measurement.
{"material": "amorphous SiO₂/largely crystalline HfO₂ with an oxide layer of 50% Lu and 50% Nb, at 3.6×10¹⁴ cations/cm²", "family": "thinner and thicker dipole layers between amorphous silica and largely crystalline hafnia", "design": {"dopant": "Lu", "codopant": "Nb", "share": 50, "cations": 4}, "added_cations_1e14_per_cm2": {"Lu": 1.81, "Nb": 1.81}, "method": "Learned potentials made this structure. NEP89 quenched the two films, and PET-MAD relaxed them, and then, with every mass set to 25 u, melted the middle of the stack at 5000 K, held it at 3200 K for 4.5 ps, cooled it to 1400 K in 9 ps and then to 100 K, and relaxed it. r²SCAN at 500 eV (PAW, Γ point, dipole correction) then relaxed it for up to 12 steps, towards 0.12 eV/Å. Atoms tagged 0 stayed where the potentials put them, and those tagged 2 moved as one body. The undoped stacks' and crystalline oxides' values were calculated beforehand in the DFT code, with the same PAW files. A threshold shift is the vacuum step of a blank, which is the same stack with a layer of HfO₂, less this stack's. The blank's layer has as many cations as this one. What HSE06 adds to the blank is taken from a blank with eight. No cell was tested for whether bonds still join the silica to the hafnia.", "check_against_measurements": "At this dose the method failed its check. With La, Al and Y, mean shifts from the blank were 0.165 V off, where predicting no shift gives 0.166, though the three came out in the measured order. From the stack with no layer, which wasn't the check's zero, they were 0.05 V off. The measured values were interpolated or scaled from other doses, and the other elements and quantities are unchecked at this one. No measured shift was compared for Lu. No measured shift was compared for Nb.", "limits": "There is no silicon channel, gate metal or fixed charge, and the layer was put at the interface by hand. The potentials have no explicit long-range electrostatics. PET-MAD's energies favour large dipoles more than r²SCAN's do, so it probably exaggerates differences between layers. The slab's free faces can set its gap. The melt's height is fixed by an assumed volume for each oxide, which the added thickness mostly repeats.", "note": "This is one small glass. Its step scatters from glass to glass by 0.6 to 1.2 V, depending on the layer, so only the mean of many is a prediction. A state's shares are as the DFT code divides it among the atoms, and another division would give other shares.", "zero_of_the_shifts": "The blank only adds HfO₂ to HfO₂, which should shift nothing, yet its vacuum step lies 0.21 ± 0.05 V from that of the stack with no layer, for an unknown cause. So the zero of these shifts is unsure by about that much, and those from the blank were mostly more negative than the measured ones. This layer's mean shift is negative from the blank and positive from the stack with no layer, so the calculation doesn't show which way it moves a threshold.", "threshold_shift_of_all_cells_V": {"mean": -0.045, "standard_error": 0.076, "cells": 127, "mean_from_the_stack_with_no_layer": 0.175}, "r2SCAN": {"vacuum_step_hafnia_less_silica_eV": -2.011, "slab_gap_eV": 3.772, "highest_filled_state_shares": {"Si": 0.02, "O": 0.93, "Hf": 0.03, "Nb": 0.0, "Lu": 0.03}, "lowest_empty_state_shares": {"Si": 0.0, "O": 0.31, "Hf": 0.08, "Nb": 0.61, "Lu": 0.0}, "threshold_shift_V": 0.298, "largest_force_left_eV_per_angstrom": 0.047, "dopants": {"Lu": {"effective_coordination_number": 5.89, "oxygen_bond_angstrom": 2.23, "share_of_its_oxygens_on_Si": 0.18, "share_of_its_oxygens_on_Hf": 0.91}, "Nb": {"effective_coordination_number": 3.92, "oxygen_bond_angstrom": 1.854, "share_of_its_oxygens_on_Si": 0.12, "share_of_its_oxygens_on_Hf": 0.75}}, "Si_O_Si_bridges": 43, "oxygens_on_one_Si": 10, "O_O_bonds": 0}, "structure_from_the_learned_potentials": {"cell_angstrom": [10.5, 10.5, 29.0], "elements": "Si O Si O O O O Si Si Si O Si Si O O O O O Si O O O Si Si O O Si O O Si Si O Si O O O O O Si O O Si O O O O O Si Si O O O O Si Si O O O O O O Si Si O O O O Si O Si O O O Hf Hf O Hf Hf O Hf Hf O O O O O O O O O Hf Hf Hf O O O O O O O Hf Hf Hf Hf O O O O Hf O O O Hf O O Hf O O O O O Hf O O O O O Hf O O O O Hf O Hf Hf Hf Hf O O O O O Hf O O O Nb O Nb O Lu O O Lu O", "tags": "111110010000110110011101010101100001001110000101001011000001110010111011222111211211211111222111121211121212111112122212112122121112111112111221111111111111", "positions_angstrom": [[6.397, 6.751, 10.091], [9.261, 7.27, 11.262], [1.637, 4.354, 11.104], [8.586, 3.948, 12.357], [7.201, 0.276, 10.163], [4.228, 0.771, 6.4], [3.615, 0.023, 8.755], [9.987, 6.105, 10.409], [8.544, 1.323, 6.516], [1.654, 8.799, 7.02], [7.317, 7.693, 6.497], [6.32, 3.353, 6.552], [7.845, 4.356, 10.99], [7.172, 3.046, 10.379], [10.498, 6.438, 8.941], [6.822, 5.615, 11.183], [9.038, 4.849, 10.05], [3.289, 8.769, 6.851], [4.272, 9.977, 7.37], [6.646, 8.244, 10.596], [7.089, 8.399, 15.814], [9.575, 8.065, 13.925], [1.027, 1.058, 6.231], [5.75, 2.792, 9.667], [3.034, 5.487, 8.417], [4.92, 1.864, 10.802], [7.544, 6.204, 7.14], [0.693, 5.639, 11.348], [8.376, 9.32, 8.38], [4.698, 0.985, 12.209], [0.614, 2.372, 13.456], [3.107, 3.1, 7.526], [0.102, 6.146, 7.362], [7.594, 2.522, 5.967], [7.888, 10.376, 6.1], [0.421, 9.161, 11.941], [9.104, 5.886, 6.833], [1.35, 9.315, 8.562], [5.578, 8.772, 16.226], [9.795, 0.215, 10.229], [3.127, 4.995, 11.13], [2.081, 4.222, 8.061], [1.308, 1.248, 7.837], [0.946, 4.78, 7.054], [2.177, 1.953, 5.453], [3.251, 0.303, 12.523], [8.712, 1.345, 8.16], [6.936, 9.652, 11.313], [7.343, 9.203, 7.1], [6.665, 4.953, 6.56], [0.11, 1.136, 12.564], [1.139, 9.95, 5.973], [5.737, 10.233, 12.173], [3.938, 5.373, 9.773], [8.544, 0.18, 9.284], [5.803, 9.532, 7.492], [6.145, 2.661, 8.03], [0.892, 7.412, 6.712], [7.179, 6.339, 8.719], [6.245, 3.783, 13.845], [1.291, 3.395, 12.367], [0.45, 0.163, 11.342], [2.012, 0.276, 8.948], [4.918, 3.121, 5.715], [1.474, 3.759, 9.56], [10.025, 1.533, 5.871], [1.73, 0.65, 10.474], [9.513, 8.448, 12.373], [4.953, 4.165, 9.573], [3.613, 2.255, 6.226], [4.789, 6.724, 9.896], [8.256, 9.468, 12.221], [2.053, 9.704, 21.698], [9.059, 8.032, 22.828], [0.32, 5.596, 21.22], [0.179, 6.331, 19.29], [9.066, 2.709, 20.596], [3.234, 0.308, 14.525], [9.068, 4.606, 21.725], [8.754, 7.358, 15.59], [5.638, 7.761, 19.061], [7.31, 6.787, 22.956], [9.752, 7.933, 17.272], [7.276, 3.755, 20.088], [5.557, 1.64, 22.402], [1.85, 9.285, 14.785], [7.296, 8.893, 19.221], [5.581, 4.51, 17.371], [3.856, 6.38, 19.215], [7.403, 1.193, 20.426], [3.8, 0.304, 22.235], [7.301, 0.304, 22.247], [5.556, 8.04, 22.822], [0.029, 3.72, 16.839], [3.827, 3.687, 20.19], [0.39, 1.048, 16.747], [2.187, 1.852, 18.653], [3.811, 9.226, 23.538], [2.046, 7.228, 17.323], [9.06, 1.636, 22.418], [0.676, 0.312, 18.565], [3.853, 5.545, 16.979], [3.946, 0.497, 18.369], [3.82, 5.599, 21.218], [3.32, 6.585, 15.129], [2.058, 1.64, 22.4], [7.091, 6.139, 19.218], [2.048, 7.133, 21.021], [0.316, 5.607, 17.403], [3.846, 1.142, 20.408], [9.226, 10.289, 18.647], [0.378, 6.38, 15.447], [2.066, 2.736, 20.609], [5.57, 4.613, 21.715], [7.743, 0.831, 16.524], [0.298, 0.302, 22.245], [5.55, 7.132, 21.016], [3.809, 6.785, 22.959], [8.711, 5.651, 17.102], [0.305, 9.222, 23.547], [5.635, 1.756, 18.65], [7.301, 0.419, 18.383], [7.299, 9.225, 23.547], [4.092, 9.05, 19.484], [2.069, 4.61, 21.717], [0.31, 6.781, 22.965], [8.626, 2.563, 18.413], [7.324, 5.596, 21.218], [0.31, 3.707, 20.162], [1.772, 1.918, 14.516], [3.771, 1.286, 16.413], [5.558, 9.705, 21.686], [7.442, 4.416, 17.982], [2.314, 9.797, 17.949], [9.264, 2.131, 16.414], [9.286, 8.24, 19.174], [5.524, 2.656, 20.597], [2.055, 8.036, 22.827], [4.844, 1.581, 13.777], [0.607, 8.974, 19.623], [0.274, 1.233, 20.405], [9.062, 7.129, 21.02], [9.053, 9.7, 21.701], [2.375, 8.045, 19.168], [4.564, 9.356, 15.155], [2.178, 4.718, 17.706], [5.058, 7.413, 17.073], [7.964, 4.118, 14.141], [7.618, 3.424, 16.016], [1.859, 7.574, 15.444], [3.66, 3.973, 15.743], [5.354, 2.791, 15.56], [5.598, 9.832, 17.539], [7.962, 5.889, 14.475], [2.021, 2.797, 16.611], [9.769, 2.8, 14.388]]}, "structure_after_r2SCAN": {"cell_angstrom": [10.5, 10.5, 29.0], "elements": "Si O Si O O O O Si Si Si O Si Si O O O O O Si O O O Si Si O O Si O O Si Si O Si O O O O O Si O O Si O O O O O Si Si O O O O Si Si O O O O O O Si Si O O O O Si O Si O O O Hf Hf O Hf Hf O Hf Hf O O O O O O O O O Hf Hf Hf O O O O O O O Hf Hf Hf Hf O O O O Hf O O O Hf O O Hf O O O O O Hf O O O O O Hf O O O O Hf O Hf Hf Hf Hf O O O O O Hf O O O Nb O Nb O Lu O O Lu O", "tags": "111110010000110110011101010101100001001110000101001011000001110010111011222111211211211111222111121211121212111112122212112122121112111112111221111111111111", "positions_angstrom": [[6.418, 6.719, 10.103], [9.272, 7.204, 11.268], [1.665, 4.332, 11.061], [8.703, 3.898, 12.268], [7.212, 0.234, 10.17], [4.228, 0.771, 6.4], [3.615, 0.023, 8.755], [9.985, 6.054, 10.389], [8.544, 1.323, 6.516], [1.654, 8.799, 7.02], [7.317, 7.693, 6.497], [6.32, 3.353, 6.552], [7.877, 4.316, 10.948], [7.178, 3.008, 10.375], [10.498, 6.438, 8.941], [6.854, 5.566, 11.175], [9.034, 4.818, 9.97], [3.289, 8.769, 6.851], [4.272, 9.977, 7.37], [6.692, 8.194, 10.635], [7.332, 8.485, 15.652], [9.837, 8.128, 13.851], [1.027, 1.058, 6.231], [5.759, 2.791, 9.644], [3.034, 5.487, 8.417], [4.954, 1.82, 10.734], [7.544, 6.204, 7.14], [0.666, 5.562, 11.348], [8.376, 9.32, 8.38], [4.805, 0.981, 12.151], [0.77, 2.332, 13.401], [3.107, 3.1, 7.526], [0.102, 6.146, 7.362], [7.594, 2.522, 5.967], [7.888, 10.376, 6.1], [0.484, 9.114, 11.749], [9.104, 5.886, 6.833], [1.35, 9.315, 8.562], [5.828, 8.856, 16.083], [9.785, 0.31, 10.245], [3.125, 5.026, 11.107], [2.081, 4.222, 8.061], [1.308, 1.248, 7.837], [0.946, 4.78, 7.054], [2.177, 1.953, 5.453], [3.358, 0.323, 12.484], [8.712, 1.345, 8.16], [6.996, 9.605, 11.32], [7.343, 9.203, 7.1], [6.665, 4.953, 6.56], [0.228, 1.032, 12.628], [1.139, 9.95, 5.973], [5.812, 10.205, 12.185], [3.952, 5.381, 9.759], [8.544, 0.18, 9.284], [5.803, 9.532, 7.492], [6.145, 2.661, 8.03], [0.892, 7.412, 6.712], [7.179, 6.339, 8.719], [6.438, 3.876, 13.795], [1.394, 3.315, 12.279], [0.48, 0.164, 11.303], [2.012, 0.276, 8.948], [4.918, 3.121, 5.715], [1.481, 3.738, 9.537], [10.025, 1.533, 5.871], [1.751, 0.689, 10.463], [9.609, 8.426, 12.294], [4.959, 4.163, 9.579], [3.613, 2.255, 6.226], [4.812, 6.721, 9.904], [8.332, 9.427, 12.211], [2.353, 9.824, 21.543], [9.359, 8.153, 22.674], [0.62, 5.716, 21.065], [0.476, 6.444, 19.141], [9.368, 2.822, 20.444], [3.399, 0.355, 14.469], [9.369, 4.727, 21.571], [8.984, 7.416, 15.478], [5.926, 7.865, 18.907], [7.61, 6.908, 22.802], [10.035, 7.999, 17.125], [7.577, 3.87, 19.947], [5.857, 1.761, 22.248], [2.034, 9.338, 14.681], [7.581, 8.994, 19.083], [5.835, 4.637, 17.267], [4.137, 6.489, 19.062], [7.689, 1.304, 20.279], [4.1, 0.425, 22.081], [7.601, 0.425, 22.092], [5.857, 8.161, 22.667], [0.285, 3.801, 16.713], [4.126, 3.802, 20.049], [0.656, 1.14, 16.646], [2.482, 1.947, 18.53], [4.112, 9.347, 23.384], [2.305, 7.329, 17.128], [9.36, 1.757, 22.264], [0.967, 0.4, 18.438], [4.11, 5.639, 16.81], [4.236, 0.582, 18.241], [4.12, 5.72, 21.064], [3.569, 6.627, 14.958], [2.359, 1.761, 22.246], [7.384, 6.253, 19.071], [2.348, 7.254, 20.867], [0.578, 5.688, 17.255], [4.157, 1.262, 20.26], [9.517, 10.372, 18.51], [0.62, 6.383, 15.297], [2.365, 2.858, 20.462], [5.87, 4.733, 21.561], [8.015, 0.887, 16.386], [0.599, 0.423, 22.091], [5.85, 7.253, 20.861], [4.109, 6.906, 22.804], [8.963, 5.732, 16.977], [0.605, 9.343, 23.392], [5.929, 1.867, 18.484], [7.593, 0.504, 18.245], [7.599, 9.346, 23.392], [4.378, 9.147, 19.351], [2.369, 4.731, 21.562], [0.61, 6.902, 22.81], [8.907, 2.634, 18.288], [7.625, 5.717, 21.063], [0.609, 3.827, 20.01], [1.959, 1.965, 14.454], [4.013, 1.355, 16.304], [5.858, 9.826, 21.532], [7.688, 4.502, 17.848], [2.608, 9.89, 17.814], [9.525, 2.202, 16.297], [9.577, 8.332, 19.02], [5.824, 2.768, 20.445], [2.356, 8.156, 22.672], [5.0, 1.639, 13.678], [0.899, 9.063, 19.478], [0.567, 1.353, 20.258], [9.362, 7.25, 20.866], [9.353, 9.82, 21.546], [2.659, 8.131, 18.989], [4.771, 9.425, 15.05], [2.444, 4.826, 17.574], [5.321, 7.5, 16.93], [8.167, 4.182, 14.053], [7.854, 3.49, 15.933], [2.083, 7.595, 15.239], [3.932, 4.03, 15.634], [5.594, 2.808, 15.466], [5.879, 9.912, 17.397], [8.211, 5.966, 14.332], [2.28, 2.896, 16.508], [9.953, 2.842, 14.302]]}, "run_times": ["melt and quench of 2 cells with the learned potential PET-MAD, 64 runs (156 atoms): 2,317 to 8,830 s each on 4 vCPUs (AMD EPYC, Intel Xeon).", "r²SCAN relaxation, 128 runs (156 atoms): 82 to 700 s each on 16 vCPUs (AMD EPYC, Intel Xeon).", "HSE06 single point, 4 runs (156 atoms): 394 to 645 s each on 16 vCPUs (AMD EPYC, Intel Xeon)."]}